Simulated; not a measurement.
{"formula": "YFe4Sb2", "space_group": "P4_2/mnm", "property": "electric field gradients and quadrupole couplings", "method": {"name": "r²SCAN", "program": "dft", "known_error": "In our tests on 74 crystals, none a known magnet or with a U, 83 quadrupole couplings lay typically 10% from the measured ones, but small ones can be far off, and in four salts with nearly degenerate d orbitals Fe's Mössbauer splittings were mostly 1.6 to 3 times too large."}, "notes": ["The gradients are for atoms at rest. Vzz is the tensor's principal value of largest size. A coupling is the size of eQVzz/h, for the isotope's tabulated quadrupole moment Q (Stone, IAEA, INDC(NDS)-0833, 2021).", "Spin–orbit coupling is left out, which can move the gradients at and beside Sb. In our tests it moved some heavy elements' by next to nothing, and Bi's in Bi₂Se₃ by over half.", "The gradients are those of the magnetic state, whose order, uneven filling of the orbitals or slight distortion can give a site a gradient or an asymmetry that the structure's symmetry forbids. Where it makes a site's atoms differ, the largest is given. An NQR line leaves out the hyperfine field of that order, which would split it.", "The remaining notes are on the crystal's structure and ground state.", "r²SCAN puts the magnetic metals Cr, Fe and Co too low in energy beside many of their compounds, so one that has been made can seem unstable, most of all where that element is among its competing phases.", "r²SCAN can give a metal moments that are too large, or that the real one lacks, and can choose the wrong order."], "caution": "Some of these results are doubtful; see the notes after them.", "structure": {"cell": {"a": 7.803, "c": 4.071}, "sites": [["Y", "2a", 0, 0, 0], ["Fe", "8i", 0.126, 0.588, 0], ["Sb", "4f", 0.2862, 0.2862, 0]], "relaxed_in": "r²SCAN", "starting_structure": "a guess, made by putting other elements into a structure that a learned potential had relaxed, and scaling its cell"}, "values": {"sites": {"Y": {"Vzz_1e21_V_per_m2": 0.68, "asymmetry": 0.06}, "Fe": {"Vzz_1e21_V_per_m2": 3.92, "asymmetry": 0.17}, "Sb": {"Vzz_1e21_V_per_m2": 10.7, "asymmetry": 0.3, "Vzz_axis": "at right angles to c", "isotope": "121Sb", "quadrupole_coupling_size_MHz": 140, "highest_NQR_line_MHz": 41.3}}}, "ground_state": {"method": "r²SCAN", "program": "dft", "energy_above_hull_meV_per_atom": 214, "magnetic_order": "ferromagnetic"}, "notes_on_the_results": {"notes": ["By Löwdin's projections, Sb's p orbital along the axis of Vzz holds 1.29 electrons, and the two across it 1.37 each on average. These counts move charge from anions to cations, so they compare only between sites with like neighbours, and to about 0.03 electron. In our tests an imbalance of under 0.2 electron followed the gradient poorly.", "At Y and Fe, a coarser mesh of k-points may change the gradient by up to a quarter, or by 0.04 × 10²¹ V/m² where it is small."]}, "run_times": {"this_property": ["r²SCAN single point with electric field gradients, 2 runs (14 atoms, spin-polarised): 57 s (350 k-points) and 2.9 min (704 k-points) on 16 vCPUs (Intel Xeon).", "r²SCAN single point (14 atoms, 384 k-points, spin-polarised): 64 s on 16 vCPUs (Intel Xeon).", "Together these used 78 vCPU-minutes."]}}